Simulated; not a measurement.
{"title": "A matched pair for the selective deposition of Mo: MoOCl₄, with no inhibitor, on Ta(110) and on SiO₂", "precursor": "MoOCl₄ [tetrachlorooxomolybdenum]", "co-reactant": "H₂ [hydrogen]", "series": ["Selective deposition: MoOCl₄ [tetrachlorooxomolybdenum], with no inhibitor, on two surfaces. The first is each member in turn, and the second is amorphous SiO₂ with 4.1 OH per nm²", "Selective deposition: each precursor, with no inhibitor, on two surfaces. The first is bare Ta(110), and the second is amorphous SiO₂ with 4.1 OH per nm²"], "method": "Plane-wave PAW DFT, on periodic slabs. Learned potentials quenched any glass and proposed the poses and paths, and r²SCAN+rVV10 refined the lowest, so it gives the structures, bond lengths and charges. The other functionals' energies are single points on those structures, with hybrids only where the slab has a gap. A lower pose or path may exist, and only a few sorts of first reaction were searched.", "known_errors": "Such calculations failed our test of whether they predict a measured selectivity. A kinetic rule, which we fixed beforehand, turned their energies into a call of growth on one surface, on the other, or with no selectivity. It was right for 22 of 50 published cases (44%), where always saying “no selectivity” is right for 25. Of the 25 selective cases it got 6 and had 3 backwards, and it called 9 of the other 25 selective. Where all the functionals agreed it was right for 19 of 38. On 24 further cases it got 11, as does that same guess. This tests the slabs, the energies and that rule together, and says nothing of any one energy's accuracy. The simpler comparisons of rates that are given here weren't tested themselves, and neither they nor the methods' agreement should be read as a forecast of whether or where a film grows. Each surface is one small, ideal patch, which is taken to stay as it is. A rate is that of the most reactive site that was found, however scarce, so a face with few such sites can seem as reactive as one with many. Steps, grain boundaries, dirt, later reactions, the precursor's decomposition in the gas and the growth of nuclei are left out, so a ratio of first steps' rates isn't a film's selectivity. This method's transition states missed our check against measurements: r²SCAN+rVV10 put 18 of 19, mostly of small molecules on silicon and metals, lower against the gas than experiments do, and was off by 0.38 eV on average (76% of their mean size, or 3.7 decades in a rate at 250 °C), and rev-vdW-DF2 by 0.30 eV (59%). A second check judged r²SCAN+rVV10's mean errors by pass marks that we fixed beforehand. Its measurements are mostly of small molecules, and its desorptions mostly of weakly bound ones, near 200 K. The 55 free-energy barriers to desorption from metals were 22% off, mostly too high, which passes, but is no better than guessing one value for all (rev-vdW-DF2 was 30% off, mostly too low, and misses). Without Au and Ag r²SCAN+rVV10's error is 32%, which would miss. The 31 on bare oxides and graphite were 18% off, which passes (rev-vdW-DF2 was 29% off, and misses). The 20 prefactors of desorption were 1.5 decades off, mostly too high, which only just passes, but is no better than guessing one value for all. The 16 free-energy barriers to a first reaction on metals were 26% off, mostly too low, which misses (rev-vdW-DF2 was 26% off, mostly too low, and misses). The 14 free-energy barriers to a layer's decomposition on metals were 51% off, mostly too high, which misses, and is no better than guessing one value for all (rev-vdW-DF2 was 50% off, and misses). The worst was four times too high, in a perfect layer that left its fragments no free site, and 3 more layers gave no value. The 10 chances that a precursor reacts at a collision were 4.2 decades off, too high in 8, which misses, and is no better than guessing one value for all (rev-vdW-DF2 was 4.0 decades off, too high in 8, and misses). About half of those references are our estimates from the dose that saturates a face, whereas the calculation is for its best site. The 12 chances that H₂ or CH₄ reacts at a collision with a metal were 1.6 decades off, too high in 12, which passes (rev-vdW-DF2 was 1.0 decades off, too high in 10, and passes). The 43 full layers' densities were 27% off, which misses. On metals the outcome was right for 42 of 43 molecules that react on heating, and 18 of 27 that leave whole, which misses. Another 5 of its slowest cases hadn't ended. No rate was checked for a precursor of Mo, Ru or Hf, on a native oxide, or for any precursor on a layer. The SiO₂ slab isn't in its lowest form. The values here count from the slab as it was prepared, unless they say otherwise.", "definitions": "Energies are electronic ones, in eV, with no zero-point term. A binding energy, a top and a reaction energy count from the surface and the molecule apart, and are negative where they lie lower. A reaction's top is its highest saddle, or what stands in for one, and its products may lie higher still. Its barrier is that top above the whole molecule's bound state, as it's given. No barrier was searched between that state and the gas or a path's start, so the desorption barrier is taken as the binding's size. A reaction's values are those of the site where its path was followed, and its product may lie lower at another. A table of the fastest reaction's rates takes each method's own fastest at each temperature. A star marks what is bound to the surface, and ·H a molecule or ligand that has taken up a hydrogen.", "rates": {"about": "Rates are by transition-state theory, from each named method's energies on r²SCAN+rVV10's structures, with a value for each temperature. The spread is the range of the methods' logarithms. rev-vdW-DF2 and optB88-vdW are close kin, so their agreement shows little. Gases are ideal, with their translation, rigid rotation, symmetry number and spin. Calculated vibrations are r²SCAN+rVV10's harmonic ones, of the whole molecule and of the surface's light atoms that it engages. A small imaginary one counts as real, and any under 50 cm⁻¹ is raised to that. Estimated vibrations come from a rule of ours, which turns a gas's rigid motions into soft vibrations and is fitted to calculated ones, so their prefactors are only typical ones. On 919 calculated states, most of them outside that fit, it misses the free energy's thermal part by 12% on average (about 13-fold in a rate at 280 °C), and by far more with bulky ligands, so it's shifted to match a like calculated state where there is one. Where H₂ meets a precursor's fragment, the estimate for a top or an added product is instead the median of the like calculated ones, which misses those by 7% on average. Every site is taken to cover 0.2 nm², to match the calculated one, to ignore its neighbours and to trap each molecule that strikes it while it's empty. Desorption follows from that by detailed balance. “At once” marks a constant over kT/h, about 10¹³ s⁻¹, where this theory fails and no spread is given. A reaction's rate is how fast an unreacted site is converted for good, if that were its only reaction. A product can fall back until its by-product leaves, or until a further step uses it up, which is assumed to take a second. Only the time that a site spends unreacted is counted, so a rate can exceed that step's. The rate includes the wait for a molecule, so it can't exceed the collisions, and methods that all reach that limit may still differ on the barrier. Tunnelling, other conformers and a weakly bound molecule's free gliding are left out, so the spread isn't the whole error. These are single steps on an ideal face, and not rates of growth.", "celsius": [250, 400, 550], "pressures_Pa": {"precursor": 10, "co-reactant": 100}}, "surfaces": {"Ta(110)": {"is": "bare Ta(110)", "work_function_eV": {"r²SCAN+rVV10": 4.98}}, "SiO₂": {"is": "amorphous SiO₂ with 4.1 OH per nm²", "note": "This is one patch of 1.5 nm² of one glass, whose sites differ from each other and from other patches'. It has strained small rings, and hollows about 5 Å deep.", "slab's_band_edges_from_the_vacuum_eV": {"r²SCAN+rVV10": {"highest_filled": -8.15, "lowest_empty": -1.93}, "HSE06-D3(BJ)": {"highest_filled": -9.09, "lowest_empty": -1.75}}}}, "precursor_on_the_clean_surfaces": {"Ta(110)": {"cell": "1.23 nm², 64 atoms before the gas, 3×3 k-points and 540 eV", "doubts": ["Some of these results are doubtful; see the notes after them."], "whole_molecule": "No adsorbed state in which it stays whole is given.", "fastest_reaction_by_r²SCAN+rVV10_at_400_C": {"equation": "MoOCl₄ → MoOCl₃* + Cl*", "doubts": ["Some of these results are doubtful; see the notes after them."], "sort": "scission of its Mo–Cl bond", "bader_charge_of_the_gas's_atoms_at_its_end_e": -3.67, "reaction_energy_eV": {"r²SCAN+rVV10": -10.1, "rev-vdW-DF2": -8.72, "optB88-vdW": -8.57, "spread": "1.53 eV (15%)"}, "vibrations": "calculated", "notes_on_the_results": {"doubts": ["No barrier was found on the path to its product, so its rate is an upper limit.", "In its product's settled form a further bond (Mo–O) is 32% longer than in the gas, and so has all but parted.", "Its reaction energy is that of a lower form of the product, to which no way was calculated."]}}, "log10_rate_of_the_fastest_reaction_per_site_per_second": {"r²SCAN+rVV10": [4.2, 4.1, 4.1], "rev-vdW-DF2": [4.2, 4.1, 4.1], "optB88-vdW": [4.2, 4.1, 4.1], "spread": [0.0, 0.0, 0.0]}, "other_reactions": [{"equation": "MoOCl₄ → MoCl₄* + O*", "doubts": ["Some of these results are doubtful; see the notes after them."], "r²SCAN+rVV10": {"top_eV": -8.6, "reaction_energy_eV": -9.36}, "notes_on_the_results": {"doubts": ["One of its bonds parts where no saddle was located, so its saddle is that of another stage."]}}], "notes_on_the_results": {"doubts": ["No bound state of the whole molecule was found, as the poses that DFT relaxed reacted.", "The search for poses also met a reacted state (MoOCl₄ → MoCl* + O* + Cl* + Cl* + Cl*) at about -10.6 eV in r²SCAN+rVV10, below the bound molecule and every product on the surface that is given. No path to it is given, so the molecule may be held more firmly than these values and rates suggest."]}}, "SiO₂": {"cell": "1.45 nm², 101 atoms before the gas, 1×1 k-points and 540 eV", "whole_molecule": {"held_by": "1 bond between its Mo and the face's O and 1 hydrogen bond between its Cl and the face's H", "shortest_distances_Å": {"its Mo to the face's O": 2.42, "its Cl to the face's H": 2.36}, "its_most_stretched_bond": "Mo–Cl, by 4%", "bader_charge_of_the_bound_molecule_e": -0.02, "binding_energy_eV": {"r²SCAN+rVV10": -0.96, "rev-vdW-DF2": -0.78, "optB88-vdW": -0.95, "HSE06-D3(BJ)": -0.97, "ωB97M-V": -0.99, "spread": "0.21 eV (22%)"}, "vibrations": "calculated", "desorption": {"log10_prefactor_per_second_at_400_C": 17.2, "log10_rate_constant_per_second": {"r²SCAN+rVV10": [9.2, 11.0, 12.1], "rev-vdW-DF2": [10.9, 12.3, 13.2], "optB88-vdW": [9.3, 11.0, 12.1], "HSE06-D3(BJ)": [9.0, 10.9, 12.0], "ωB97M-V": [8.9, 10.7, 11.9], "spread": [2.0, 1.6, 1.3]}}}, "fastest_reaction_by_r²SCAN+rVV10_at_400_C": {"equation": "O–H* + MoOCl₄ → O–MoOCl₃* + HCl", "doubts": ["Some of these results are doubtful; see the notes after them."], "sort": "exchange of its Cl with the face's O–H", "lengths_at_its_top_Å": {"O–Mo, forming": 3.18}, "barrier_eV": {"r²SCAN+rVV10": 0.66, "rev-vdW-DF2": 0.58, "optB88-vdW": 0.61, "HSE06-D3(BJ)": 0.63, "ωB97M-V": 0.68, "spread": "0.10 eV (15%)"}, "top_eV": {"r²SCAN+rVV10": -0.3, "rev-vdW-DF2": -0.2, "optB88-vdW": -0.33, "HSE06-D3(BJ)": -0.34, "ωB97M-V": -0.31, "spread": "0.14 eV (47%)"}, "reaction_energy_with_the_by_product_in_the_gas_eV": {"r²SCAN+rVV10": 0.03, "rev-vdW-DF2": 0.08, "optB88-vdW": -0.03, "HSE06-D3(BJ)": -0.04, "ωB97M-V": -0.06, "spread": "0.14 eV"}, "the_same_with_the_product_settled_to_a_lower_form_which_the_rates_do_not_use_eV": {"r²SCAN+rVV10": -0.5, "rev-vdW-DF2": -0.35, "optB88-vdW": -0.5, "HSE06-D3(BJ)": -0.54, "ωB97M-V": -0.63, "spread": "0.28 eV (56%)"}, "desorption_barrier_of_the_by_product_eV": {"r²SCAN+rVV10": 0.5, "rev-vdW-DF2": 0.4, "optB88-vdW": 0.44, "HSE06-D3(BJ)": 0.42, "ωB97M-V": 0.36, "spread": "0.14 eV (28%)"}, "vibrations": "calculated", "log10_prefactor_per_second_at_400_C": 13.0, "notes_on_the_results": {"doubts": ["Its top is that of an earlier step, on the one way that DFT traced back from its path's start, and another way might be lower."]}}, "log10_rate_of_the_fastest_reaction_per_site_per_second": {"r²SCAN+rVV10": [1.4, 1.0, 0.8], "rev-vdW-DF2": [0.5, 0.3, 0.2], "optB88-vdW": [1.8, 1.3, 1.0], "HSE06-D3(BJ)": [1.9, 1.4, 1.1], "ωB97M-V": [1.6, 1.1, 0.9], "spread": [1.4, 1.1, 0.9]}, "other_reactions": [{"equation": "O–H* + MoOCl₄ → O–MoCl₄(OH)*", "doubts": ["Some of these results are doubtful; see the notes after them."], "r²SCAN+rVV10": {"top_eV": -0.11, "reaction_energy_eV": -0.13}, "notes_on_the_results": {"doubts": ["At 400 °C its product mostly falls back.", "Its product is only a shoulder just past the saddle, and no settled form of it was found."]}}]}}, "co_reactant_on_what_the_precursor_leaves_at_250_C": {"SiO₂": {"the_fragment": "It's the product of O–H* + MoOCl₄ → O–MoOCl₃* + HCl. The fragment is taken as given. By r²SCAN+rVV10 at 250 °C and 10 Pa it forms at 10^1.4 s⁻¹ for each site. That first reaction has doubts of its own. An atom that is called the face's may be the fragment's.", "cell": "1.45 nm², 105 atoms before the gas, 1×1 k-points and 540 eV", "whole_molecule": {"held_by": "no bond or hydrogen bond, going by distances", "shortest_distances_Å": {"its H to the face's Cl": 3.47}, "bader_charge_of_the_bound_molecule_e": 0.0, "binding_energy_eV": {"r²SCAN+rVV10": -0.02, "rev-vdW-DF2": -0.02, "optB88-vdW": -0.03, "HSE06-D3(BJ)": -0.04, "ωB97M-V": -0.03, "spread": "0.02 eV"}, "vibrations": "calculated", "desorption": {"log10_prefactor_per_second_at_400_C": 11.1, "log10_rate_constant_per_second": {"r²SCAN+rVV10": [12.0, 11.8, 11.6], "rev-vdW-DF2": [11.9, 11.8, 11.6], "optB88-vdW": [11.9, 11.7, 11.6], "HSE06-D3(BJ)": [11.8, 11.7, 11.5], "ωB97M-V": [11.9, 11.7, 11.6], "spread": [0.2, 0.1, 0.1]}}}, "fastest_reaction_by_r²SCAN+rVV10_at_400_C": {"equation": "MoOCl₃* + H₂ → MoHOCl₂* + HCl", "sort": "transfer of its hydrogen to the fragment's Cl", "lengths_at_its_top_Å": {"H–H, parting": 0.79, "H–Cl, forming": 2.05, "Mo–H, forming": 2.06}, "barrier_eV": {"r²SCAN+rVV10": 1.24, "rev-vdW-DF2": 1.26, "optB88-vdW": 1.28, "HSE06-D3(BJ)": 1.26, "ωB97M-V": 1.21, "spread": "0.07 eV (6%)"}, "top_eV": {"r²SCAN+rVV10": 1.21, "rev-vdW-DF2": 1.24, "optB88-vdW": 1.25, "HSE06-D3(BJ)": 1.22, "ωB97M-V": 1.18, "spread": "0.07 eV (6%)"}, "reaction_energy_with_the_by_product_in_the_gas_eV": {"r²SCAN+rVV10": 1.04, "rev-vdW-DF2": 1.02, "optB88-vdW": 1.09, "HSE06-D3(BJ)": 0.84, "ωB97M-V": 0.74, "spread": "0.35 eV (34%)"}, "desorption_barrier_of_the_by_product_eV": {"r²SCAN+rVV10": 0.39, "rev-vdW-DF2": 0.35, "optB88-vdW": 0.45, "HSE06-D3(BJ)": 0.42, "ωB97M-V": 0.39, "spread": "0.10 eV (26%)"}, "vibrations": "calculated", "log10_prefactor_per_second_at_400_C": 8.9}, "log10_rate_of_the_fastest_reaction_per_site_per_second": {"r²SCAN+rVV10": [-8.8, -6.0, -4.2], "rev-vdW-DF2": [-9.0, -6.2, -4.3], "optB88-vdW": [-9.1, -6.2, -4.4], "HSE06-D3(BJ)": [-8.8, -6.0, -4.2], "ωB97M-V": [-8.5, -5.8, -4.0], "spread": [0.6, 0.4, 0.4]}, "other_reactions": [{"equation": "MoOCl₃* + H₂ → MoHCl₃(OH)*", "r²SCAN+rVV10": {"top_eV": 2.19, "reaction_energy_eV": 1.09}, "notes_on_the_results": {"doubts": ["At 400 °C its product mostly falls back."]}}]}}, "comparison": {"about": "These are calculated steps on ideal slabs, and no forecast of whether or where a film grows, even where the methods agree. A rule that we built on such steps called 22 of 50 published cases of selective deposition rightly (44%), where always saying “no selectivity” gets 25. What follows comes from the same states as the rates above. The precursor's uptake is how often an empty site gains it for at least a second. Where the bound molecule stays that long, every collision is assumed to count, less any that a calculated saddle before that state turns back. Otherwise it's the collisions times the chance of its likeliest reaction that leaves its central atom there. It has a range where a product can fall back or carry that atom off, or where the whole molecule, if it ignored its neighbours, would fill most sites but leaves within a second, as the further step that uses that state up takes a second or no time. Where r²SCAN+rVV10 has a by-product leave within that second, its calculated exit is the further step, and gives no range.", "log10_of_the_precursor's_uptake_on_Ta(110)_over_that_on_SiO₂": {"r²SCAN+rVV10": [2.7, 3.1, 3.3], "rev-vdW-DF2": [3.6, 3.8, 3.8], "optB88-vdW": [2.4, 2.8, 3.0], "spread": [1.2, 1.0, 0.8]}, "at_400_C": "By r²SCAN+rVV10, on Ta(110) the precursor is taken up by reacting (MoOCl₄ → MoOCl₃* + Cl*), at about 10^4 s⁻¹. On Ta(110) DFT didn't search for a barrier on the way to that path's start, so the rate may be too high. On SiO₂ the precursor is taken up by reacting (O–H* + MoOCl₄ → O–MoOCl₃* + HCl), at about 10^1 s⁻¹. On SiO₂ that reaction may have an easier way than the one that is given, so the rate may be too low. Its calculated uptake is at least tenfold faster on Ta(110) by all 3 methods. It's over 1 s⁻¹ on both by all 3 methods."}, "run_times": {"about": "Measured hours of all the calculations that this pair draws on, most of which other records share. A card is a GPU.", "programs": ["dft", "dft", "PET-MAD-S 1.6.0", "dft-python", "simple-dftd3 1.7"], "r²SCAN+rVV10": {"core_hours": 359.63}, "rev-vdW-DF2": {"core_hours": 28.82}, "optB88-vdW": {"core_hours": 35.2}, "HSE06-D3(BJ)": {"core_hours": 8.16, "card_hours": 0.06}, "ωB97M-V": {"core_hours": 15.48, "card_hours": 0.13}, "searches, and other runs": {"core_hours": 142.68, "card_hours": 0.09}}}